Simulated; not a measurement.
{"step": "Al(C2H5)(CH3O)* → Al(CH3O)* + C2H5*", "face": "D0₂₃-ZrAl₃(110)", "about": "Part of a network of reactions for the thermal atomic layer deposition of ZrAl3 on itself. The slab was cut from the crystal at rev-vdW-DF2's lattice (a = 4.007, c = 17.296 Å), and is 8.6 Å thick, with its lowest 57% of atoms held and Al outermost. In rev-vdW-DF2 it had the lowest surface energy of 26 endings of 5 low-index faces that aren't polar, each in its smallest cell, at chemical potentials midway between those of the film's equilibria with its two neighbouring solids. In rev-vdW-DF2's tests of this slab with Cl, CO and an adatom, a finer k-mesh than the energies' moved an energy of adsorption by up to 0.03 eV (1.9%), a wider cell (where the site was the same) by 0.01 eV (0.7%), and more held layers by 0.05 eV (3.6%), where the percentages are of those energies' mean size. The film is taken to be this form of the crystal, though it may grow in another, or be amorphous.", "method": "Plane-wave PAW DFT in our DFT code. rev-vdW-DF2 made the structures and vibrations, from starts that learned potentials proposed, and r²SCAN+rVV10, optB88-vdW and RPBE are single points on those structures. optB88-vdW is close kin to rev-vdW-DF2, so their agreement shows little, and RPBE has no dispersion, so it binds large fragments too weakly. A star marks what is adsorbed. Each fragment is alone in its cell on a clean face, where a film that grows is crowded and rough. Energies are electronic, with no zero-point energy unless they say so. The slab is Al66Zr18, with its lowest 48 atoms held, in a cell of 1.47 nm² by 27.5 Å, with a dipole correction. Its k-mesh is 2×2 shifted for structures and 3×3 shifted for energies, which are extrapolated from a Gaussian smearing of 0.2 eV. Each energy had a search for lower electronic states. rev-vdW-DF2's also tested for a magnet, and the other methods have spin only where it found one. Wavenumbers are with the slab held still, so by the reduced mass the stretch of a bond to one of its atoms is too low, by up to about half where that atom is much the lighter. Reactants and products are each at their lowest found, and apart, from runs that aren't among those timed here. Atoms count as bonded within 1.22 times the sum of their covalent radii plus 0.1 Å, and hollows of different stacking aren't told apart.", "search": "The learned potential PET-MAD began 18 scans and 40 guesses with the bonds half made, and refined the lowest, which it also tried at 24 other places. Another learned potential climbed from 32 copies of the lowest tops. DFT tried 5 of the lowest paths, and a lower one may exist. Moves between sites and conformers are taken to be faster than the step. One calculator jumped between all these structures, which is the likely cause of any warning on its trajectory's energy.", "known_errors": ["Against 15 barriers of small molecules on Ru, Rh, Ir and NiAl, derived from measurements (three are those of functionals that match molecular beams, one of them RPBE), the mean absolute error was 0.41 eV (46% of the mean size) in rev-vdW-DF2, 0.50 (55%) in r²SCAN+rVV10, 0.35 (39%) in optB88-vdW and 0.16 (18%) in RPBE. On average rev-vdW-DF2 put the 7 from the gas 0.56 eV (77%) too low, the 5 splittings on the surface 0.29 eV (31%) too low and the 3 recombinations 0.28 eV (22%) too high. In rev-vdW-DF2, 29 differences between them of over 0.2 eV (0.87 on average) were 58% off, and 86% had the right sign. So rev-vdW-DF2 missed our pass mark (0.2 eV and 25%, with differences under 50% off and 85% right in sign). RPBE met it. Trends between faces are barely tested. No measured case had a halogen, a precursor or a large ligand, or was on Mo or a silicide.", "In all 26 whole reactions that were checked against tabulated enthalpies (of metal halides, carbonyls and RuO₄), all four methods put the way from the gaseous precursor to the film too far uphill, by a mean 1.6 to 1.9 eV a molecule (47% to 57% of the mean size). Their spread doesn't show this error, and how it's shared among the steps is unknown.", "A random 162 steps were searched again on PET-MAD alone, about three times as hard and from another seed. In rev-vdW-DF2 its top was over 0.1 eV lower (about 14% of a typical barrier) in 24, and that much higher in 11. Only 10 of the lower ones were converged saddles that lead to the products, and those were at most 0.5 eV lower.", "As a test of the program alone, VASP made r²SCAN+rVV10 single points on the same structures for 1099 steps of smaller fragments without spin. Its barriers differed from our DFT code's by a mean 0.004 eV (0.6% of their mean size), and by at most 0.03."], "outcome": "The top is a saddle that was converged on DFT's forces, with a negative curvature along its mode. DFT relaxations from its two sides gave the structures before and after it. Those could stop at 0.05 eV/Å, so either may be a shelf and no true minimum.", "top_above_the_reactants_eV": {"rev-vdW-DF2": 0.86, "r²SCAN+rVV10": 0.9, "optB88-vdW": 0.89, "RPBE": 0.91, "range": "0.05 eV, 6% of their mean size (0.04 eV without RPBE)"}, "reaction_energy_eV": {"rev-vdW-DF2": 0.72, "r²SCAN+rVV10": 0.76, "optB88-vdW": 0.73, "RPBE": 0.74, "range": "0.04 eV, 5% of their mean size (0.04 eV without RPBE)", "signs": "agree"}, "rates": {"about": "By transition-state theory, at kT/h over the highest in free energy of the top and the two sides, with no tunnelling, diffusion or count of equivalent paths. Where two fragments meet, a constant is per site, and is to be multiplied by both coverages. The adsorbate's atoms vibrate harmonically on a rigid slab, with imaginary modes and those under 50 cm⁻¹ raised to that, which understates the entropy of what is loosely bound.", "°C": [200, 300, 400], "forward": {"rev-vdW-DF2_zero_point_change_to_the_top_eV": -0.04, "rev-vdW-DF2_prefactor_over_the_top_at_300_°C_per_s": "8.4e+11", "log10_rate_constant_per_s": {"rev-vdW-DF2": [3.2, 4.7, 5.8], "r²SCAN+rVV10": [2.8, 4.4, 5.5], "optB88-vdW": [2.8, 4.4, 5.6], "RPBE": [2.7, 4.3, 5.4], "range": [0.5, 0.4, 0.4], "range_without_RPBE": [0.4, 0.3, 0.3]}}, "backward": {"rev-vdW-DF2_zero_point_change_to_the_top_eV": -0.02, "rev-vdW-DF2_prefactor_over_the_top_at_300_°C_per_s": "1.1e+12", "log10_rate_constant_per_s": {"rev-vdW-DF2": [10.8, 11.0, 11.1], "r²SCAN+rVV10": [10.7, 11.0, 11.1], "optB88-vdW": [10.5, 10.8, 11.0], "RPBE": [10.5, 10.8, 11.0], "range": [0.3, 0.2, 0.1], "range_without_RPBE": [0.3, 0.2, 0.1]}}}, "in_rev-vdW-DF2": {"apart": {"Al(C2H5)(CH3O)*": "Al to 4 Al and 1 Zr; O to 1 Al", "Al(CH3O)*": "Al to 4 Al and 1 Zr; O to 1 Al", "C2H5*": "C to 1 Al"}, "along_the_path": {"before": {"eV_against_the_top_on_the_structures_mesh": -0.88, "parting_Al1–C2_Å": 1.98, "bonded": "Al to 4 Al and 1 Zr; O to 1 Al"}, "top": {"eV_against_the_top_on_the_structures_mesh": 0.0, "parting_Al1–C2_Å": 2.52, "bonded": "Al to 3 Al and 1 Zr; C to 1 Al; O to 1 Al"}, "after": {"eV_against_the_top_on_the_structures_mesh": -0.18, "parting_Al1–C2_Å": 3.67, "bonded": "Al to 3 Al and 1 Zr; C to 1 Al; O to 1 Al"}}, "at_the_top": {"bonds_to_the_slab_Å": {"Al1–Al(s)": [2.61, 2.75, 2.78], "Al1–Zr(s)": [2.68], "C2–Al(s)": [2.12], "O13–Al(s)": [2.02]}, "own_bonds_Å": {"Al1–C2": 2.52, "C2–C5": 1.53, "Al1–O13": 1.83, "C9–O13": 1.45}, "bader_charge_e": -1.12, "bader_charges_e": {"Al1": 0.64, "C2": -0.65, "C5": 0.03, "C9": 0.45, "O13": -1.45}, "work_function_eV": {"clean": 4.21, "with_it": 3.71}, "d_band_centre_of_the_bonded_atoms_when_clean_eV": 1.24, "largest_move_of_a_slab_atom_Å": 0.25, "wavenumbers_cm-1": "67i 66 67 81 85 132 141 180 200 205 227 236 308 389 508 530 867 943 973 978 1129 1148 1167 1199 1358 1362 1417 1433 1437 1443 1446 2587 2916 2917 2922 2976 2986 2997 3020", "structure_Å": "Al1 0.00 0.00 1.06; C2 -2.20 -0.33 2.26; H3 -2.61 -1.35 2.39; H4 -1.16 -0.47 2.69; C5 -2.90 0.68 3.17; H6 -3.97 0.76 2.90; H7 -2.48 1.69 3.05; H8 -2.84 0.41 4.24; C9 2.40 0.03 2.82; H10 2.67 1.08 2.60; H11 3.32 -0.57 2.93; H12 1.82 -0.02 3.74; O13 1.63 -0.52 1.73; Zr(s) -0.25 -0.35 -1.58; Al(s) -0.77 2.30 0.11; Al(s) -2.62 0.11 0.23; Al(s) 2.36 -0.85 -0.12"}}, "run_times": ["a search for a fragment's poses with the learned potential PET-MAD (97 atoms): 913 s on 16 vCPUs (Intel Xeon).", "a search for a step's saddles with the learned potential PET-MAD (97 atoms): 2,380 s on 16 vCPUs (Intel Xeon).", "rev-vdW-DF2 search for a saddle and its ends in our DFT code, with the learned potential PET-MAD choosing the steps, 2 runs (97 atoms): 304 to 973 s each on 16 vCPUs (AMD EPYC, Intel Xeon).", "rev-vdW-DF2 relaxation of a slab in our DFT code (84 atoms): 34 s on 16 vCPUs (Intel Xeon).", "rev-vdW-DF2 single point on a slab in our DFT code, with a search for lower electronic states, 3 runs (84 to 97 atoms): 20 to 742 s each on 16 vCPUs (AMD EPYC, Intel Xeon).", "r²SCAN+rVV10 single point on a slab in our DFT code, with a search for lower electronic states, 2 runs (84 to 97 atoms): 112 to 195 s each on 16 vCPUs (AMD EPYC, Intel Xeon).", "optB88-vdW single point on a slab in our DFT code, with a search for lower electronic states, 2 runs (84 to 97 atoms): 71 to 87 s each on 16 vCPUs (AMD EPYC, Intel Xeon).", "RPBE single point on a slab in our DFT code, with a search for lower electronic states, 2 runs (84 to 97 atoms): 29 to 30 s each on 16 vCPUs (AMD EPYC).", "searches for saddles and their ends with a learned potential, and not DFT (97 atoms): 26 s on one shared H100.", "rev-vdW-DF2 force constants of an adsorbate by finite differences in our DFT code, 3 runs (97 atoms): 352 to 871 s each on 16 vCPUs (AMD EPYC, Intel Xeon)."]}